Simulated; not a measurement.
{"formula": "Cs2ZnGe3Te8", "space_group": "P2_12_12_1", "property": "relaxed structure and ground state", "method": {"name": "LAK", "program": "VASP 6.6.1", "in_general": "The crystal is relaxed with density functional theory in VASP, a plane-wave PAW code, using LAK, a meta-GGA functional, with spin. DFT starts from a learned potential's guess (PET-MAD or PET-OMat) where that lies near the starting structure, and from the starting structure too where the guess goes far. A few collinear magnetic orders are tried wherever a moment survives, and the relaxation keeps the starting symmetry unless such an order lowers it. All this is at 0 K, for perfectly ordered crystals, without zero-point energy, spin–orbit coupling, a Hubbard U or long-range dispersion forces. VASP gives the energies, forces and stresses, and our own optimiser moves the atoms and the cell, with the stress corrected for the finite cutoff.", "caveats": ["Spin–orbit coupling, which is left out, may narrow this gap. In our tests on 257 tellurides, pooled over methods from PBE and r²SCAN to hybrids and G₀W₀, it took 0.2 eV off the gap in the median, and up to 0.6."]}, "values": {"volume_Å3_per_atom": 40.21, "density_g_per_cm3": 4.63, "formation_energy_eV_per_atom": -0.491, "band_gap_eV": 0.92, "least_direct_gap_eV": 0.92, "magnetic_order": "none"}, "structure": {"cell": {"a": 8.395, "b": 13.817, "c": 19.412}, "sites": [["Cs", "4a", 0.2464, 0.1181, 0.4486], ["Cs", "4a", 0.2544, 0.8084, 0.3492], ["Zn", "4a", 0.0107, 0.0008, 0.1531], ["Ge", "4a", 0.0062, 0.5165, 0.847], ["Ge", "4a", 0.2385, 0.5633, 0.5186], ["Ge", "4a", 0.2386, 0.5562, 0.1764], ["Te", "4a", 0.0061, 0.8924, 0.5468], ["Te", "4a", 0.0089, 0.8976, 0.7622], ["Te", "4a", 0.0164, 0.1195, 0.2648], ["Te", "4a", 0.0232, 0.1176, 0.0402], ["Te", "4a", 0.2393, 0.3748, 0.5485], ["Te", "4a", 0.2387, 0.3757, 0.3439], ["Te", "4a", 0.2441, 0.1283, 0.6529], ["Te", "4a", 0.2364, 0.368, 0.1461]], "relaxed_in": "LAK", "starting_structure": "a measured one from the Crystallography Open Database", "before_relaxation": {"space_group": "P2_12_12_1", "cell": {"a": 8.134, "b": 13.114, "c": 18.826}, "sites": [["Cs", "4a", 0.2474, 0.1158, 0.4498], ["Cs", "4a", 0.2467, 0.8198, 0.3487], ["Zn", "4a", 0.0118, 0.0002, 0.1543], ["Ge", "4a", 0.004, 0.5141, 0.847], ["Ge", "4a", 0.2366, 0.57, 0.517], ["Ge", "4a", 0.2428, 0.5558, 0.1761], ["Te", "4a", 0.0087, 0.8841, 0.5472], ["Te", "4a", 0.0134, 0.8905, 0.7621], ["Te", "4a", 0.0201, 0.1203, 0.268], ["Te", "4a", 0.0296, 0.1245, 0.0426], ["Te", "4a", 0.2394, 0.3754, 0.5457], ["Te", "4a", 0.2402, 0.3736, 0.3427], ["Te", "4a", 0.2434, 0.1342, 0.6518], ["Te", "4a", 0.2457, 0.3614, 0.1473]]}}, "measured": ["Measured at an unlisted temperature: a = 8.134 Å, b = 13.114 Å and c = 18.826 Å (Morris et al., Chemistry of Materials, 2013; COD 4001808). The relaxed volume is 12.1% larger. In the measured cell, the relaxed fractional coordinates put every atom within 0.17 Å of its measured place. One Cs atom's nearest Cs in the measured crystal lies at 4.32 Å, and in the relaxed one those two lie 4.69 Å apart. Either the calculation or the measurement may be at fault, since published coordinates are often much less sure than the cell."], "notes_on_the_results": {"notes": ["Relaxed Cs₂ZnGe₃Te₈: space group P2_12_12_1, 56 atoms in the primitive cell, 40.21 Å³ per atom, 4.63 g/cm³", "Neighbours: Cs1 has 9 Te at 3.97 to 4.26 Å. Cs2 has 9 Te at 3.91 to 4.52 Å [1 more Te at 4.83 Å]. Zn has 4 Te at 2.72 Å [ZnTe₄ tetrahedron, angles 100 to 115°]. Ge1, Ge2 and Ge3 have 4 Te at 2.58 to 2.68 Å [GeTe₄ tetrahedron, angles 98 to 116°]. Te1 and Te5 have 2 Ge at 2.65 to 2.68 Å (82 to 101° apart) and 3 Cs at 4.03 to 4.52 Å. Te2 and Te8 have 2 Ge at 2.64 to 2.68 Å (82 to 100° apart) and 2 Cs at 4.17 to 4.35 Å. Te3 and Te7 have 1 Ge at 2.58 to 2.61 Å, 1 Zn at 2.72 Å (Ge–Te–Zn 98 to 103°) and 2 Cs at 3.91 to 4.11 Å. Te4 has 1 Ge at 2.59 Å, 1 Zn at 2.72 Å (Ge–Te–Zn 99°) and 3 Cs (1 at 4.12, 1 at 4.18 and 1 at 4.28 Å). Te6 has 1 Ge at 2.61 Å, 1 Zn at 2.72 Å (Ge–Te–Zn 106°) and 1 Cs at 4.10 Å. The shortest Ge–Ge distance is 3.49 Å and Zn–Ge 3.99 Å.", "Formation energy: −0.491 eV per atom, from bcc Cs (space group Im-3m), hcp Zn (space group P6_3/mmc), Ge (space group Fd-3m) and trigonal Te (space group P3_121).", "Magnetism: no moments survive from a start with parallel spins.", "Band gap (LAK): 0.92 eV, direct, at a point near k = (0, 0.21, 0). Spin–orbit coupling, which is left out, may narrow this gap. In our tests on 257 tellurides, pooled over methods from PBE and r²SCAN to hybrids and G₀W₀, it took 0.2 eV off the gap in the median, and up to 0.6. Here k is in the reciprocal axes of the conventional cell."]}, "run_times": {"this_calculation": ["The learned potential PET-MAD, first guess at the structure, which DFT may not use (56 atoms): 23 s on 4 vCPUs (AMD EPYC).", "VASP, LAK single point, 2 runs (56 atoms): 22 min (4 k-points, spin-polarised, light settings) and 57 min (16 k-points) on 16 vCPUs (AMD EPYC).", "The learned potential PET-OMat, finite-difference Hessian to precondition DFT's relaxation, 2 runs (56 atoms): 24 to 35 s each on 4 vCPUs (AMD EPYC).", "VASP, LAK relaxation, 2 runs (56 atoms): 2.9 h (6 k-points, 16 steps) and 3.0 h (12 k-points, 8 steps) on 32 vCPUs.", "VASP, LAK single point with band energies (56 atoms, 12 k-points, bands at 58 k-points): 2.1 h on 32 vCPUs (Intel Xeon).", "Together these used 275 vCPU-hours."]}}